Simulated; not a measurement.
{"formula": "RbPdNp2S4", "space_group": "Cmcm", "property": "band gap", "method": {"name": "HSE06, without phonons or spin–orbit coupling", "program": "dft", "known_error": "In our tests HSE06 left no gap in two magnets that are measured to have one of about 1 eV or more."}, "notes": ["The calculation keeps the crystal's symmetry, so it could miss a gap that needs orbitals or charges to order, or atoms to pair.", "Spin–orbit coupling, which is left out, can open a gap in a partly filled 4d or 5d shell.", "The remaining notes are on the crystal's structure and ground state.", "A partly filled 5f shell has several states in r²SCAN, and a calculation can end in one that is up to 0.1 eV per atom above the lowest, with another gap and another ranking of the magnetic orders. In our tests, r²SCAN's volumes for metals with moments on uranium, plutonium or americium ran from 6% too small to 15% too large.", "The ground state's moments on neptunium are the spins alone, without the orbital moments that spin–orbit coupling brings. The real moments on neptunium, and their order, may be quite different, and in many such metals they vanish.", "DFT can miss strong correlation in the 5f bands of neptunium, so the real states at the Fermi level may be quite different.", "r²SCAN can give a metal moments that are too large, or that the real one lacks, and can choose the wrong order."], "caution": "The crystal's structure or ground state is in some doubt; see the notes after the results.", "structure": {"cell": {"a": 4.11, "b": 13.84, "c": 13.898}, "sites": [["Rb", "4c", 0, 0.109, 0.25], ["Pd", "4c", 0, 0.8371, 0.25], ["Np", "8f", 0, 0.3657, 0.0653], ["S", "4a", 0, 0, 0], ["S", "4c", 0, 0.4294, 0.25], ["S", "8f", 0, 0.2621, 0.604]], "relaxed_in": "r²SCAN", "starting_structure": "a calculated one from the Alexandria database"}, "values": {"band_gap_eV": 0.0}, "ground_state": {"method": "r²SCAN", "program": "dft", "energy_above_hull_meV_per_atom": 7, "band_gap_eV": 0.0, "band_gap_with_spin_orbit_eV": 0.0, "magnetic_order": "ferromagnetic", "kind_of_order_is_decided_in_this_method": false}, "notes_on_the_results": {"notes": ["The valence and conduction bands overlap, by at least 0.06 eV.", "It isn't counted as a half-metal in HSE06: the minority spin has a gap of 1.55 eV, but the Fermi level lies at or beyond its lower edge.", "The remaining notes are on the crystal's structure and ground state.", "The magnetic order is undecided, since the states that were compared may fill their orbitals differently."]}, "run_times": {"this_property": ["HSE06 single point with band energies, 2 runs (16 atoms, 40 k-points, bands at 9 k-points, spin-polarised): 21 to 30 min each on 32 vCPUs (Intel Xeon).", "PBEsol+U single point, 3 runs (16 atoms, 12 k-points, spin-polarised): 48 s to 5.8 min each on 4 vCPUs (Intel Xeon), summing to 11 min.", "PBEsol+U search for the lowest filling of the orbitals (16 atoms, 12 k-points, spin-polarised, light settings): 5.3 min on 4 vCPUs (Intel Xeon).", "Together these used 28 vCPU-hours."]}}